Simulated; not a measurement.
{"formula": "ZnS", "space_group": "P3m1", "property": "surface energy and band edges", "of": {"face": "(1 1 -2 2)", "terminations": ["half a plane of S, with half a plane of Zn at 0.10 Å, half a plane of S at 0.38 Å, half a plane of Zn at 0.47 Å, half a plane of S at 0.76 Å, half a plane of Zn at 0.85 Å, half a plane of S at 1.14 Å, half a plane of Zn at 1.23 Å and S at 1.51 Å beneath it as cut", "half a plane of Zn, with half a plane of S at 0.09 Å, half a plane of Zn at 0.38 Å, half a plane of S at 0.47 Å, half a plane of Zn at 0.76 Å, half a plane of S at 0.85 Å, half a plane of Zn at 1.13 Å, half a plane of S at 1.23 Å and Zn at 1.51 Å beneath it as cut"]}, "method": {"name": "r²SCAN on a slab", "program": "dft"}, "notes": ["The cut isn't flat, but goes round some atoms.", "The cut breaks 10.6 Zn–S (2.33 Å) bonds per nm², for the two new faces together.", "The slab's two sides differ, so its energy and stress are their means, and any pair of numbers is in the order of the terminations.", "The slab is bare and stoichiometric. A learned potential (PET-OMat) chose its cut.", "The remaining notes are on the crystal's structure and ground state.", "The gap in r²SCAN is typically 20 to 30% too narrow, by our tests."], "caution": "Some of these results are doubtful; see the notes after them.", "structure": {"cell": {"a": 3.81, "c": 31.133}, "sites": [["Zn", "1a", 0, 0, 0], ["Zn", "1a", 0, 0, 0.2002], ["Zn", "1a", 0, 0, 0.4004], ["Zn", "1a", 0, 0, 0.7002], ["Zn", "1b", "1/3", "2/3", 0.1001], ["Zn", "1b", "1/3", "2/3", 0.5003], ["Zn", "1b", "1/3", "2/3", 0.8001], ["Zn", "1c", "2/3", "1/3", 0.3003], ["Zn", "1c", "2/3", "1/3", 0.6002], ["Zn", "1c", "2/3", "1/3", 0.9001], ["S", "1a", 0, 0, 0.0749], ["S", "1a", 0, 0, 0.2751], ["S", "1a", 0, 0, 0.4753], ["S", "1a", 0, 0, 0.7751], ["S", "1b", "1/3", "2/3", 0.1752], ["S", "1b", "1/3", "2/3", 0.5752], ["S", "1b", "1/3", "2/3", 0.8751], ["S", "1c", "2/3", "1/3", 0.3753], ["S", "1c", "2/3", "1/3", 0.6752], ["S", "1c", "2/3", "1/3", 0.975]], "relaxed_in": "r²SCAN", "starting_structure": "a calculated one from the Materials Project", "slab": {"atoms": 180, "thickness_A": 17.0, "surface_cell": {"a": 6.6, "b": 31.36, "gamma": 90.0}}}, "values": {"mean_surface_energy_J_per_m2": null, "ionisation_energy_eV": null, "electron_affinity_eV": null}, "ground_state": {"method": "r²SCAN", "program": "dft", "energy_above_hull_meV_per_atom": 0, "magnetic_order": "none"}, "notes_on_the_results": {"notes": ["As cut, the slab has an electric field inside, from a polar cut or from charge that passes between its sides, and it wasn't relaxed. Another termination of this face needn't have one. Such a field tilts a slab's levels, and makes its energy depend on its thickness. So its figures are unreliable, and none is given as a value."], "on_the_method": {"known_error": "None applies, since it gives no value."}}, "run_times": {"this_property": ["The learned potential PET-OMat, first guess at the structure, which DFT may not use (20 atoms): 9 s on 4 vCPUs (AMD EPYC).", "The learned potential PET-OMat, screening and relaxations of candidate slabs, 6 runs: from 77 s (at most 128 atoms, 1 face) to 4.7 min (at most 200 atoms, 3 faces) on 16 vCPUs (AMD EPYC), summing to 13 min.", "r²SCAN relaxation in a fixed cell, 2 runs (3 k-points, cell with vacuum): 54 s (120 atoms, 3 steps) and 2.0 min (180 atoms, 4 steps) on 16 vCPUs (AMD EPYC).", "r²SCAN single point, 23 runs: from 11 s (20 atoms, 52 k-points) to 21 min (180 atoms, 18 k-points, cell with vacuum) on 16 vCPUs (AMD EPYC), summing to 2.7 h.", "r²SCAN single point, 3 runs (20 atoms): from 23 s to 37 s (both of those: 52 k-points) on 4 vCPUs (AMD EPYC), summing to 89 s.", "r²SCAN single point with band energies (180 atoms, 4 k-points, bands at 11 k-points, cell with vacuum): 8.1 min on 16 vCPUs (AMD EPYC).", "r²SCAN single point with band energies (20 atoms, 36 k-points, bands at 1 k-point): 11 s on 4 vCPUs (AMD EPYC).", "HSE06 single point (20 atoms, 36 k-points): 28 s on 16 vCPUs (AMD EPYC).", "HSE06 single point (120 atoms, 2 k-points, cell with vacuum): 5.0 min on 16 vCPUs (AMD EPYC).", "Together these used 51 vCPU-hours.", "These runs were for 8 cuts of its faces together."]}}